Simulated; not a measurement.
{"formula": "MnPd6Ag3", "space_group": "P2_1/m", "property": "electric field gradients and quadrupole couplings", "method": {"name": "r²SCAN", "program": "our DFT code", "known_error": "In our tests on 74 crystals, none a known magnet or with a U, 83 quadrupole couplings lay typically 10% from the measured ones, but small ones can be far off, and in four salts with nearly degenerate d orbitals Fe's Mössbauer splittings were mostly 1.6 to 3 times too large."}, "notes": ["The gradients are for atoms at rest. Vzz is the tensor's principal value of largest size. A coupling is the size of eQVzz/h, for the isotope's tabulated quadrupole moment Q (Stone, IAEA, INDC(NDS)-0833, 2021). A site's number counts its element's sites in the structure's order.", "The gradients are those of the magnetic state, whose order, uneven filling of the orbitals or slight distortion can give a site a gradient or an asymmetry that the structure's symmetry forbids. Where it makes a site's atoms differ, the largest is given. An NQR line leaves out the hyperfine field of that order, which would split it.", "The remaining notes are on the crystal's structure and ground state.", "r²SCAN can give a metal moments that are too large, or that the real one lacks, and can choose the wrong order."], "caution": "Some of these results are doubtful; see the notes after them.", "values": {"sites": {"Mn": {"Vzz_1e21_V_per_m2": -0.8, "asymmetry": 0.22, "Vzz_axis": "at 29° to its shortest bond (to Pd)", "isotope": "55Mn", "quadrupole_coupling_size_MHz": 6.35, "highest_NQR_line_MHz": 1.89}, "Pd1": {"Vzz_1e21_V_per_m2": -0.95, "asymmetry": 0.62, "isotope": "105Pd", "quadrupole_coupling_size_MHz": 15.2, "highest_NQR_line_MHz": 4.29}, "Pd2": {"Vzz_1e21_V_per_m2": 2.1, "asymmetry": 0.28, "isotope": "105Pd", "quadrupole_coupling_size_MHz": 33.5, "highest_NQR_line_MHz": 9.9}, "Pd3": {"Vzz_1e21_V_per_m2": 2.6, "asymmetry": 0.06, "isotope": "105Pd", "quadrupole_coupling_size_MHz": 41.5, "highest_NQR_line_MHz": 12.5}, "Pd4": {"Vzz_1e21_V_per_m2": 1.24, "asymmetry": 0.63, "isotope": "105Pd", "quadrupole_coupling_size_MHz": 19.9, "highest_NQR_line_MHz": 5.59}, "Pd5": {"Vzz_1e21_V_per_m2": -2.5, "asymmetry": 0.57, "isotope": "105Pd", "quadrupole_coupling_size_MHz": 40.0, "highest_NQR_line_MHz": 11.3}, "Pd6": {"Vzz_1e21_V_per_m2": -2.66, "asymmetry": 0.5, "isotope": "105Pd", "quadrupole_coupling_size_MHz": 42.5, "highest_NQR_line_MHz": 12.2}, "Ag1": {"Vzz_1e21_V_per_m2": -0.39, "asymmetry": 0.4}, "Ag2": {"Vzz_1e21_V_per_m2": -0.63, "asymmetry": 0.95}, "Ag3": {"Vzz_1e21_V_per_m2": 1.12, "asymmetry": 0.7}}}, "structure": {"cell": {"a": 7.433, "b": 4.594, "c": 9.829, "beta": 111.5}, "sites": [["Mn", "2e", 0.1152, 0.25, 0.0773], ["Pd", "2e", 0.1098, 0.25, 0.5705], ["Pd", "2e", 0.3002, 0.25, 0.365], ["Pd", "2e", 0.4956, 0.25, 0.1697], ["Pd", "2e", 0.5132, 0.25, 0.6743], ["Pd", "2e", 0.7228, 0.25, 0.9753], ["Pd", "2e", 0.9169, 0.25, 0.7823], ["Ag", "2e", 0.3171, 0.25, 0.8711], ["Ag", "2e", 0.7028, 0.25, 0.4743], ["Ag", "2e", 0.9031, 0.25, 0.2735]], "relaxed_in": "r²SCAN", "starting_structure": "a calculated one from the Alexandria database"}, "ground_state": {"method": "r²SCAN", "program": "our DFT code", "energy_above_hull_meV_per_atom": 46, "magnetic_order": "antiferromagnetic"}, "notes_on_the_results": {"notes": ["By Löwdin's projections, Mn's d orbitals hold 5.41 electrons, and dxy + dx²−y² − (dxz + dyz)/2 − dz² is −0.01, with z along the axis of Vzz. These counts move charge from anions to cations, so they compare only between sites with like neighbours, and to about 0.03 electron. A positive imbalance makes Vzz more positive, but uneven p orbitals, which aren't counted, often outweigh it.", "The gradient at Pd1, Pd2, Pd3, Pd4, Pd5 and Pd6 is what is left of large parts that cancel. In our repeats of gradients over 0.3 × 10²¹ V/m² that passed our other checks, our DFT code's and VASP's sizes differed by over a quarter at 3 of 36 sites of Pd and 12 of 55 of Pt.", "At Pd1, Pd2, Pd3, Pd4, Pd5, Pd6, Ag1, Ag2 and Ag3, a coarser mesh of k-points may change the gradient by up to a quarter, or by 0.04 × 10²¹ V/m² where it is small.", "Where the asymmetry is near 1, Vzz's sign and axis say little."]}, "run_times": {"this_property": ["Our DFT code, r²SCAN single point with electric field gradients, 2 runs (20 atoms, spin-polarised): 6.2 min (288 k-points) and 15 min (630 k-points) on 16 vCPUs (Intel Xeon).", "Our DFT code, r²SCAN single point (20 atoms, 288 k-points, spin-polarised): 4.6 min on 16 vCPUs (Intel Xeon).", "Together these used 6.8 vCPU-hours."]}}